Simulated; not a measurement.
{"formula": "Au5ZnBi", "space_group": "P4/mmm", "property": "electric field gradients and quadrupole couplings", "method": {"name": "r²SCAN", "program": "dft", "known_error": "These runs use's own PAW data, which differ from the ground state's."}, "notes": ["Spin–orbit coupling is left out, which can move the gradients at and beside Au and Bi. In our tests it moved some heavy elements' by next to nothing, and Bi's in Bi₂Se₃ by over half."], "caution": "Some of these results are doubtful; see the notes after them.", "values": {"sites": {"Au1": {"Vzz_1e21_V_per_m2": -11.2, "asymmetry": 0.0, "isotope": "197Au", "quadrupole_coupling_size_MHz": 148, "highest_NQR_line_MHz": 73.9}, "Au2": {"Vzz_1e21_V_per_m2": 8.59, "asymmetry": 0.24, "isotope": "197Au", "quadrupole_coupling_size_MHz": 114, "highest_NQR_line_MHz": 57.4}, "Zn": {"Vzz_1e21_V_per_m2": -0.31, "asymmetry": 0.0, "isotope": "67Zn", "quadrupole_coupling_size_MHz": 0.918, "highest_NQR_line_MHz": 0.275}, "Bi": {"Vzz_1e21_V_per_m2": 12.2, "asymmetry": 0.0, "Vzz_axis": "along c", "isotope": "209Bi", "quadrupole_coupling_size_MHz": 125, "highest_NQR_line_MHz": 20.8}}}, "structure": {"cell": {"a": 3.986, "c": 8.779}, "sites": [["Au", "1a", 0, 0, 0], ["Au", "4i", 0, 0.5, 0.237], ["Zn", "1c", 0.5, 0.5, 0], ["Bi", "1b", 0, 0, 0.5]], "relaxed_in": "r²SCAN", "starting_structure": "a calculated one from the Alexandria database"}, "ground_state": {"method": "r²SCAN", "program": "dft", "energy_above_hull_meV_per_atom": 68, "magnetic_order": "none"}, "notes_on_the_results": {"notes": ["The gradients are for atoms at rest. Vzz is the tensor's principal value of largest size. A coupling is the size of eQVzz/h, for the isotope's tabulated quadrupole moment Q (Stone, IAEA, INDC(NDS)-0833, 2021, and for Bi arXiv:2503.19488). A site's number counts its element's sites in the structure's order.", "At Bi, a coarser mesh of k-points changes the gradient by 6%.", "By Löwdin's projections in the DFT code, Bi's p orbital along the axis of Vzz holds 1.10 electrons, and the two across it 1.09 each on average. These counts move charge from anions to cations, so they compare only between sites with like neighbours, and to about 0.03 electron. In our tests an imbalance of under 0.2 electron followed the gradient poorly.", "The gradient at Au1 and Au2 is less sure than the known error says. Those of linear gold(I) were 11 to 38% too small, and those of square-planar gold(III) up to 1.9 mm/s off, most of all where the measured one is near zero.", "At Au1, Au2 and Zn, a coarser mesh of k-points may change the gradient by up to a quarter, or by 0.04 × 10²¹ V/m² where it is small."]}, "run_times": {"this_property": ["r²SCAN single point with electric field gradients (7 atoms, 2,890 k-points): 35 s on 4 vCPUs (Intel Xeon).", "r²SCAN single point with electric field gradients on a coarser k-mesh as a check (7 atoms, 1,210 k-points): 32 s on 4 vCPUs (Intel Xeon).", "r²SCAN single point (7 atoms, 576 k-points): 20 s on 4 vCPUs (AMD EPYC).", "Together these used 5.8 vCPU-minutes."]}}